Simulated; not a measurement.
{"material": "ZrO2 with La on 3.12% of the cation sites and H on 1.56% of the anion sites, stress-free", "series": ["ZrO2 with 1 La on cation sites and 1 X on anion sites, in a cell of 32 formula units, stress-free: the element X changes", "Fluorite oxides with 1 La on cation sites and 1 H on anion sites, in a cell of 32 formula units, stress-free: the host changes", "ZrO2 with 1 X on cation sites and 1 H on anion sites, in a cell of 32 formula units, stress-free: the element X changes", "ZrO2 with n La on cation sites and n H on anion sites, in a cell of 32 formula units, stress-free: the number n changes"], "method": "Plane-wave PAW DFT in our DFT code, with static nuclei, in a neutral periodic cell of 32 formula units, Zr31LaO63H. Structures were searched with the learned potential PET-MAD, which also proposed the steps, and relaxed on r²SCAN+rVV10's forces at the k-point (¼, ¼, ¼). Values in r²SCAN, PBEsol and LDA are each relaxed again in that functional, on its own lattice, and HSE06's are single points on the r²SCAN+rVV10 structures. Energies, gaps and charges are taken on four k-points that include Γ, after a search for lower electronic states, which also tries spin in the main method, and in the others if the gap is narrow. A gap is between the last filled and the first empty level there, a defect's included. The smooth cutoff is centred at 570 eV, or 510 eV in HSE06. The cell's edges are free and its angles held. The polar phase's long axis is a, its polar and spacer layers alternate along b, and its polar axis is c. Space groups are those of the pure oxides. The starting state was tested for a plateau by relaxing its atoms further, towards 0.001 eV/Å, and then its cell if they moved, and any fall of over 0.5 meV per formula unit was kept. The reversed states and any minimum on a route weren't tested so. The cations are in one fixed quasi-random arrangement. Coordinations are Hoppe's effective ones, with their weighted bond lengths. The dopants' and vacancies' sites aren't searched again in the reversed state, so it can differ in energy. Uniform reversal is a climbing elastic band on which the rows of anions along c are held in step, as is the ions' net shift along a and b. The atoms are otherwise free. A barrier is its top over the starting state. That top wasn't tested for a second unstable direction, so a lower way may lie beside it. The polarisation is half the charge that a reversal moves along c, by Berry phases. Those phases, and the images' and the reversed state's energies, are at (¼, ¼, ¼). The steepest slope is the field along c at which the band's own path would run downhill throughout. Nothing is relaxed in a field, so it only estimates the intrinsic coercive field. Real films switch by nuclei and moving walls, at lower fields. The free path holds no atoms, and its barrier depends on the cell's size. It was searched with PET-MAD, on which its way between the saddles rests. The other methods have only the saddle that is highest in the main one.", "known_errors": ["The checks against measurements give mean differences, for r²SCAN+rVV10 unless another method is named. Our marks were set beforehand. A value's is in brackets, and changes between compositions or stresses have to be within 50% of their size, with 80% going the right way.", "The polarisation by the tetragonal route, against spontaneous ones inferred from Y-doped HfO2 films: 12% off on 3 values (mark 20%). This met our marks.", "That polarisation, against √3 times the remanent one of (111) HfO2 films with Ce, Y or Zr: 2.1 times as large on 5 values (mark 20%); the changes are 46% off; 2 of 2 go the right way. This missed our marks. A remanent value counts only the part of a film that is polar and switches.", "The steepest slope of a uniform reversal's energy against its polarisation, on the route where it's least, against the coercive fields along c of (111) HfO2 films with Ce, Y or Zr: 7.7 times as large on 5 values (mark 50%). This missed our marks. Films switch by nuclei and moving walls.", "Barriers have no measured values. Other dopants weren't checked, nor the effects of vacancies or strain.", "VASP's r²SCAN+rVV10 differs by 4% on 22 barriers (of 74 meV per formula unit on average).", "In undoped crystals, on 24 barriers (of 106 meV per formula unit on average), the differences from the RPA are 5% for r²SCAN+rVV10, 7% for r²SCAN, 5% for PBEsol, 9% for LDA and 12% for HSE06.", "The free path is searched twice, the second time harder, and the lower sound one is kept. ", "Our DFT code warns that the Berry phases' mesh is coarse, but 2×2×4 k-points changed 15 polarisations by 0.3% at most.", "Another quasi-random arrangement of the dopants changed 48 uniform barriers by 11% on average, and 37 meV per formula unit at most."], "starting_state": {"r²SCAN+rVV10": {"a_b_c_A": [5.282, 5.078, 5.101], "volume_per_cation_site_A3": 34.2, "by_element": {"La": {"coordination": 7.0, "bond_A": 2.365, "bader_charge_e": 2.12}, "Zr": {"coordination": 6.7, "bond_A": 2.146, "bader_charge_e": 2.69}, "O": {"coordination": 3.4, "bond_A": 2.148, "bader_charge_e": -1.34}, "H": {"coordination": 2.8, "bond_A": 2.107, "bader_charge_e": -0.62}}, "mean_anion_shifts_from_fluorite_A": {"tetragonal_along_a": 0.356, "polar_along_c": 0.284, "antipolar_along_c": 0.279}}, "gap_eV": {"r²SCAN+rVV10": 4.31, "HSE06": 5.42}}, "uniform_reversal": {"by the tetragonal structure": {"motion": "The threefold oxygens go back through their fluorite sites, and the same layers end polar.", "barrier_meV_per_formula_unit": {"r²SCAN+rVV10": 44.3, "r²SCAN": 42.6, "PBEsol": 42.5, "LDA": 40.4, "HSE06": 42.4}, "polarisation_uC_per_cm2": {"r²SCAN+rVV10": 50.9, "r²SCAN": 48.8, "PBEsol": 51.5, "LDA": 53.4}, "steepest_slope_as_a_field_there_and_back_MV_per_cm": {"r²SCAN+rVV10": [10.1, 9.2], "r²SCAN": [9.7, 8.7], "PBEsol": [9.8, 8.9], "LDA": [9.7, 9.0]}, "reversed_state's_energy_meV_per_formula_unit": {"r²SCAN+rVV10": 12.2, "r²SCAN": 11.5, "PBEsol": 11.3, "LDA": 12.1}, "r²SCAN+rVV10": {"tetragonal_minimum": "yes", "anions'_mean_travel_against_the_cations_A": 0.562, "effective_charge_of_an_anion_over_that_travel_e": -1.93, "images": {"charge_switched_uC_per_cm2": [0.0, 7.1, 13.9, 21.2, 30.5, 38.8, 50.6, 63.8, 75.3, 81.7, 88.3, 94.9, 101.8], "energy_meV_per_formula_unit": [0.0, 6.1, 19.7, 33.5, 39.7, 36.3, 31.4, 37.5, 44.2, 40.9, 30.3, 18.0, 12.2], "largest_force_left_eV_per_A": 0.05}}, "top": {"r²SCAN+rVV10": {"a_b_c_A": [5.255, 5.105, 5.115], "volume_per_cation_site_A3": 34.31, "by_element": {"La": {"coordination": 7.5, "bond_A": 2.372, "bader_charge_e": 2.12}, "Zr": {"coordination": 6.3, "bond_A": 2.137, "bader_charge_e": 2.69}, "O": {"coordination": 3.2, "bond_A": 2.142, "bader_charge_e": -1.35}, "H": {"coordination": 2.7, "bond_A": 2.145, "bader_charge_e": -0.62}}, "mean_anion_shifts_from_fluorite_A": {"tetragonal_along_a": 0.304, "polar_along_c": -0.124, "antipolar_along_c": -0.094}}, "gap_eV": {"r²SCAN+rVV10": 4.53, "HSE06": 5.55}}}, "with the layers changing roles": {"motion": "The spacer layers turn polar as the polar ones turn into spacers. Halfway is the Pbcn structure, or the tetragonal one where the antipolar shift vanishes.", "barrier_meV_per_formula_unit": {"r²SCAN+rVV10": 49.1, "r²SCAN": 47.2, "PBEsol": 47.0, "HSE06": 46.9}, "polarisation_uC_per_cm2": {"r²SCAN+rVV10": 51.7, "r²SCAN": 49.4, "PBEsol": 52.3, "LDA": 54.3}, "steepest_slope_as_a_field_there_and_back_MV_per_cm": {"r²SCAN+rVV10": [9.9, 9.1], "r²SCAN": [10.2, 8.7], "PBEsol": [10.5, 9.3], "LDA": [9.7, 9.0]}, "reversed_state's_energy_meV_per_formula_unit": {"r²SCAN+rVV10": 14.8, "r²SCAN": 14.3, "PBEsol": 13.8, "LDA": 15.2}, "antipolar_shift_near_halfway_A": {"r²SCAN+rVV10": 0.01, "r²SCAN": 0.01, "PBEsol": 0.01, "LDA": 0.01}, "r²SCAN+rVV10": {"anions'_mean_travel_against_the_cations_A": 0.566, "effective_charge_of_an_anion_over_that_travel_e": -1.95, "images": {"charge_switched_uC_per_cm2": [0.0, 0.6, 2.6, 6.2, 9.8, 15.6, 22.2, 30.5, 36.7, 48.2, 63.1, 71.0, 75.9, 85.2, 91.4, 97.4, 103.4], "energy_meV_per_formula_unit": [0.0, 0.1, 1.0, 4.9, 11.2, 23.4, 35.4, 40.9, 39.3, 33.4, 39.7, 47.6, 49.0, 41.2, 29.5, 19.2, 14.8], "largest_force_left_eV_per_A": 0.08}}, "top": {"r²SCAN+rVV10": {"a_b_c_A": [5.261, 5.106, 5.114], "volume_per_cation_site_A3": 34.34, "by_element": {"La": {"coordination": 7.5, "bond_A": 2.37, "bader_charge_e": 2.12}, "Zr": {"coordination": 6.3, "bond_A": 2.136, "bader_charge_e": 2.69}, "O": {"coordination": 3.2, "bond_A": 2.14, "bader_charge_e": -1.35}, "H": {"coordination": 3.0, "bond_A": 2.204, "bader_charge_e": -0.62}}, "mean_anion_shifts_from_fluorite_A": {"tetragonal_along_a": 0.307, "polar_along_c": -0.124, "antipolar_along_c": 0.099}}, "gap_eV": {"r²SCAN+rVV10": 4.48, "HSE06": 5.57}}}, "across the cation planes": {"motion": "The threefold oxygens go on through a plane of cations, by the Pbcm structure. That moves charge the opposite way to the other two routes.", "barrier_meV_per_formula_unit": {"r²SCAN+rVV10": 128.4, "r²SCAN": 140.6, "PBEsol": 133.4, "LDA": 130.8, "HSE06": 160.6}, "polarisation_uC_per_cm2": {"r²SCAN+rVV10": 65.8, "r²SCAN": 67.4, "PBEsol": 65.9, "LDA": 65.8}, "steepest_slope_as_a_field_there_and_back_MV_per_cm": {"r²SCAN+rVV10": [13.5, 13.6], "r²SCAN": [14.4, 14.4], "PBEsol": [14.2, 14.3], "LDA": [14.2, 14.3]}, "reversed_state's_energy_meV_per_formula_unit": {"r²SCAN+rVV10": -0.1, "r²SCAN": 0.0, "PBEsol": -0.1, "LDA": -0.1}, "r²SCAN+rVV10": {"anions'_mean_travel_against_the_cations_A": 0.708, "effective_charge_of_an_anion_over_that_travel_e": -1.99, "images": {"charge_switched_uC_per_cm2": [0.0, 8.6, 19.4, 33.2, 49.0, 65.8, 82.6, 98.5, 112.2, 123.0, 131.7], "energy_meV_per_formula_unit": [0.0, 8.4, 33.9, 73.3, 112.1, 128.4, 112.2, 73.5, 34.0, 8.4, -0.1], "largest_force_left_eV_per_A": 0.04}}, "top": {"r²SCAN+rVV10": {"a_b_c_A": [5.308, 5.025, 5.008], "volume_per_cation_site_A3": 33.39, "by_element": {"La": {"coordination": 6.9, "bond_A": 2.368, "bader_charge_e": 2.11}, "Zr": {"coordination": 6.1, "bond_A": 2.125, "bader_charge_e": 2.67}, "O": {"coordination": 3.0, "bond_A": 2.115, "bader_charge_e": -1.34}, "H": {"coordination": 2.2, "bond_A": 2.128, "bader_charge_e": -0.62}}, "mean_anion_shifts_from_fluorite_A": {"tetragonal_along_a": 0.37, "polar_along_c": 0.626, "antipolar_along_c": 0.626}}, "gap_eV": {"r²SCAN+rVV10": 4.44, "HSE06": 5.47}}}}, "easiest_uniform_route": {"r²SCAN+rVV10": "by the tetragonal structure", "r²SCAN": "by the tetragonal structure", "PBEsol": "by the tetragonal structure", "LDA": "by the tetragonal structure", "HSE06": "by the tetragonal structure"}, "lowest_free_path_found": {"search": "PET-MAD relaxed 14 paths, towards 3 reversed states. The one that was kept, by its r²SCAN+rVV10 top, began as the route by the tetragonal structure, taken as a moving front. It has 2 high summits in PET-MAD, of which r²SCAN+rVV10 refined 1.", "barrier_meV_per_formula_unit": {"r²SCAN+rVV10": 42.4, "r²SCAN": 41.1, "PBEsol": 40.4, "LDA": 37.2, "HSE06": 40.5}, "note": "Its rows of oxygen are in step at its top, as at a saddle of uniform reversal, though a single atom can lead the motion there.", "r²SCAN+rVV10": {"barrier_eV_per_cell": 1.36, "rows_of_oxygen_at_the_top": {"under a fifth of the way": 0, "on their way": 8, "over four fifths of the way": 0}}, "top": {"r²SCAN+rVV10": {"a_b_c_A": [5.255, 5.103, 5.116], "volume_per_cation_site_A3": 34.3, "by_element": {"La": {"coordination": 7.6, "bond_A": 2.377, "bader_charge_e": 2.12}, "Zr": {"coordination": 6.4, "bond_A": 2.138, "bader_charge_e": 2.69}, "O": {"coordination": 3.2, "bond_A": 2.143, "bader_charge_e": -1.35}, "H": {"coordination": 2.7, "bond_A": 2.142, "bader_charge_e": -0.62}}, "mean_anion_shifts_from_fluorite_A": {"tetragonal_along_a": 0.304, "polar_along_c": -0.123, "antipolar_along_c": -0.095}}, "gap_eV": {"r²SCAN+rVV10": 4.53, "HSE06": 5.55}}}, "changes": {"from": "ZrO2, stress-free", "the barrier to uniform reversal by the tetragonal structure, in meV per formula unit": {"r²SCAN+rVV10": 2.1, "r²SCAN": 1.8, "PBEsol": 1.0, "LDA": 1.4, "HSE06": 1.3, "methods_agree_on_the_sign": "too close to tell"}, "the barrier to uniform reversal with the layers changing roles, in meV per formula unit": "Not compared, as the two cases' bands pass by different structures halfway.", "the barrier to uniform reversal across the cation planes, in meV per formula unit": {"r²SCAN+rVV10": -0.7, "r²SCAN": -1.8, "PBEsol": -1.4, "LDA": 0.1, "HSE06": -3.2, "methods_agree_on_the_sign": "too close to tell"}, "the barrier on the lowest free path found, in meV per formula unit": {"r²SCAN+rVV10": 0.2, "r²SCAN": 0.3, "PBEsol": -1.2, "LDA": -1.1, "HSE06": -0.4, "methods_agree_on_the_sign": "too close to tell"}, "the polarisation that reverses by the tetragonal structure, in μC/cm²": {"r²SCAN+rVV10": -2.8, "r²SCAN": -2.9, "PBEsol": -3.0, "LDA": -3.0, "methods_agree_on_the_sign": "yes"}, "the polarisation that reverses across the cation planes, in μC/cm²": {"r²SCAN+rVV10": -0.7, "r²SCAN": -0.4, "PBEsol": -0.3, "LDA": -0.3, "methods_agree_on_the_sign": "too close to tell"}}, "r²SCAN+rVV10_structure_at_the_top_by_the_tetragonal_structure": {"cell_A": [[10.51, 0.0, 0.0], [0.0, 10.21, 0.0], [0.0, 0.0, 10.231]], "fractional_positions": {"La": "0.9993 0.0011 0.0223", "Zr": "0.9969 0.0021 0.5260; 0.0082 0.2446 0.2763; 0.0051 0.2517 0.7723; 0.9969 0.5026 0.0256; 0.9955 0.4993 0.5220; 0.0044 0.7457 0.2790; 0.0092 0.7402 0.7688; 0.2565 0.0010 0.2762; 0.2604 0.0091 0.7784; 0.2449 0.2517 0.0247; 0.2449 0.2481 0.5264; 0.2574 0.5050 0.2795; 0.2606 0.5076 0.7791; 0.2428 0.7455 0.0300; 0.2449 0.7519 0.5283; 0.4933 0.0048 0.0285; 0.4921 0.0052 0.5270; 0.5042 0.2462 0.2777; 0.5101 0.2504 0.7779; 0.4919 0.5037 0.0298; 0.4930 0.5054 0.5287; 0.5067 0.7464 0.2799; 0.5128 0.7489 0.7790; 0.7559 0.0043 0.2784; 0.7515 0.0062 0.7678; 0.7405 0.2433 0.0285; 0.7461 0.2499 0.5235; 0.7577 0.4998 0.2754; 0.7591 0.5049 0.7775; 0.7387 0.7406 0.0335; 0.7463 0.7482 0.5242", "O": "0.1522 0.1245 0.1538; 0.1030 0.1182 0.3978; 0.1498 0.1133 0.6418; 0.1174 0.1356 0.8866; 0.0827 0.3568 0.1279; 0.1602 0.3652 0.3822; 0.0896 0.3600 0.6283; 0.1619 0.3772 0.8870; 0.1472 0.6067 0.1454; 0.1040 0.6188 0.3991; 0.1486 0.6182 0.6502; 0.1056 0.6255 0.9001; 0.1038 0.8495 0.1462; 0.1598 0.8675 0.3887; 0.0883 0.8588 0.6301; 0.1596 0.8684 0.8823; 0.3967 0.1352 0.1492; 0.3531 0.1325 0.3992; 0.3984 0.1376 0.6494; 0.3588 0.1352 0.9013; 0.3369 0.3926 0.1307; 0.4120 0.3891 0.3813; 0.3372 0.3933 0.6296; 0.4134 0.3902 0.8808; 0.3943 0.6360 0.1501; 0.3534 0.6342 0.4004; 0.4007 0.6384 0.6499; 0.3574 0.6355 0.9002; 0.3397 0.8934 0.1264; 0.4105 0.8880 0.3812; 0.3383 0.8941 0.6290; 0.4174 0.8920 0.8764; 0.6424 0.1087 0.1448; 0.6028 0.1154 0.3951; 0.6465 0.1226 0.6440; 0.6036 0.1167 0.8950; 0.5846 0.3556 0.1282; 0.6617 0.3594 0.3784; 0.5899 0.3671 0.6318; 0.6654 0.3619 0.8796; 0.6418 0.6108 0.1522; 0.6036 0.6167 0.4008; 0.6505 0.6231 0.6510; 0.6059 0.6168 0.9019; 0.5843 0.8542 0.1280; 0.6595 0.8611 0.3822; 0.5918 0.8704 0.6361; 0.6753 0.8619 0.8828; 0.8819 0.1439 0.1596; 0.8534 0.1256 0.4059; 0.8990 0.1300 0.6495; 0.8499 0.1358 0.8923; 0.8326 0.3961 0.1200; 0.9090 0.3833 0.3800; 0.8398 0.3868 0.6302; 0.9159 0.3978 0.8726; 0.8966 0.6310 0.1497; 0.8527 0.6274 0.3999; 0.9004 0.6274 0.6460; 0.8561 0.6451 0.8955; 0.8354 0.8784 0.1387; 0.9088 0.8825 0.3858; 0.8409 0.8839 0.6340", "H": "0.9111 0.8890 0.8531"}}, "run_times": ["tighter r²SCAN+rVV10 relaxations of the phases in our DFT code, 4 runs (96 atoms): 59 to 76 s each on 8 vCPUs (AMD EPYC 9755).", "one route's r²SCAN+rVV10 relaxations and elastic bands in our DFT code, with starts and steps from PET-MAD, 3 runs (96 atoms): 809 to 1,457 s each on 8 vCPUs (AMD EPYC 9755).", "a search for paths with PET-MAD, and its r²SCAN+rVV10 saddles in our DFT code, 2 runs (96 atoms): 1,050 to 1,353 s each on 16 vCPUs (Intel Xeon 6975P-C, Intel Xeon Platinum 8488C).", "r²SCAN+rVV10 single points in our DFT code, with a search for lower electronic states and Bader charges (96 atoms): 1,856 s on 8 vCPUs (AMD EPYC 9755).", "the phases, bands and saddle relaxed again in r²SCAN, in our DFT code, with steps from PET-MAD (96 atoms): 1,553 s on 8 vCPUs (AMD EPYC 9755).", "tighter r²SCAN relaxations of the phases in our DFT code (96 atoms): 303 s on 8 vCPUs (AMD EPYC 9755).", "r²SCAN single points in our DFT code, with a search for lower electronic states (96 atoms): 833 s on 8 vCPUs (AMD EPYC 9755).", "the phases, bands and saddle relaxed again in PBEsol, in our DFT code, with steps from PET-MAD (96 atoms): 939 s on 8 vCPUs (AMD EPYC 9755).", "tighter PBEsol relaxations of the phases in our DFT code (96 atoms): 145 s on 8 vCPUs (AMD EPYC 9755).", "PBEsol single points in our DFT code, with a search for lower electronic states (96 atoms): 209 s on 8 vCPUs (AMD EPYC 9755).", "the phases, bands and saddle relaxed again in LDA, in our DFT code, with steps from PET-MAD (96 atoms): 1,670 s on 8 vCPUs (AMD EPYC 9755).", "tighter LDA relaxations of the phases in our DFT code (96 atoms): 178 s on 8 vCPUs (AMD EPYC 9755).", "LDA single points in our DFT code, with a search for lower electronic states (96 atoms): 129 s on 8 vCPUs (AMD EPYC 9755).", "HSE06 single points in our DFT code, with a search for lower electronic states (96 atoms): 59 s on one H100.", "r²SCAN+rVV10 single points in our DFT code, with a search for lower electronic states and Berry phases (96 atoms): 2,196 s on 8 vCPUs (AMD EPYC 9755).", "r²SCAN single points in our DFT code, with a search for lower electronic states and Berry phases (96 atoms): 2,188 s on 8 vCPUs (AMD EPYC 9755).", "PBEsol single points in our DFT code, with a search for lower electronic states and Berry phases (96 atoms): 480 s on 8 vCPUs (AMD EPYC 9755).", "LDA single points in our DFT code, with a search for lower electronic states and Berry phases (96 atoms): 559 s on 8 vCPUs (AMD EPYC 9755)."]}